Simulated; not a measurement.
{"formula": "Rb2ZnCl4", "space_group": "Pnma", "property": "Bader charges", "method": {"name": "r²SCAN+rVV10, with Bader's analysis of the density", "program": "our DFT code", "known_error": "In our tests on over 100 crystals, our DFT code's and VASP's mean charges of an element differed by 0.01 e in the median, and by about 0.3 e at most, in perchlorates, where our DFT code's match a calculation with all the electrons."}, "notes": ["A Bader charge is not an oxidation state: in a salt it's usually smaller, and in an alloy it also counts how the atoms share the space.", "Our own script averages the atoms' charges, and gives any maximum of the density on a bond between two like atoms of a non-metal or metalloid to those atoms.", "The remaining notes are on the crystal's structure and ground state.", "The gap of a halide in r²SCAN+rVV10 is typically 25 to 35% too narrow, by our tests."], "values": {"mean_charges_e": {"Rb": 0.88, "Zn": 1.15, "Cl": -0.73}, "mean_basin_volumes_Å3": {"Rb": 28.2, "Zn": 12.2, "Cl": 34.0}}, "structure": {"cell": {"a": 9.23, "b": 7.092, "c": 12.513}, "sites": [["Rb", "4c", 0.0201, 0.25, 0.1743], ["Rb", "4c", 0.3726, 0.25, 0.9128], ["Zn", "4c", 0.2737, 0.25, 0.5763], ["Cl", "4c", 0.0161, 0.25, 0.9088], ["Cl", "4c", 0.1853, 0.25, 0.4074], ["Cl", "8d", 0.1757, 0.506, 0.6541]], "relaxed_in": "r²SCAN+rVV10", "starting_structure": "a calculated one from the Materials Project"}, "ground_state": {"method": "r²SCAN+rVV10", "program": "our DFT code", "energy_above_hull_meV_per_atom": 0, "magnetic_order": "none"}, "run_times": {"this_property": ["Our DFT code, r²SCAN+rVV10 single point with Bader charges (28 atoms, 48 k-points): 23 s on 16 vCPUs (AMD EPYC)."]}}